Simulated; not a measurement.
{"formula": "RbMgAsO4·6H2O", "space_group": "Pmn2_1", "property": "large polarons", "method": {"name": "r²SCAN+rVV10, by Fröhlich's model and Feynman's solution of it, from the band masses, the Born charges and the vibrations at Γ, with the response to a field in r²SCAN", "program": "dft", "known_error": "In our tests on six simple semiconductors and halides, the electrons' coupling lay within 20% of the value that follows from measurements in five (listed by Devreese, arXiv:cond-mat/0004497) and was half of it in CuCl (whose measured phonon we took from memory), and holes, edges of d or f bands and compounds of Pb, Bi or Po weren't tested."}, "notes": ["Spin–orbit coupling is left out. Where an edge is made of the levels of As, other than s levels, it can change that carrier's mass severalfold, and the other values change with the mass.", "Masses are in electron masses, at the polar phonons' energy from each band edge, and α is the Fröhlich coupling. The model leaves out short-range forces, which can trap a carrier whatever its α.", "Here k is in the reciprocal vectors of the cell that is given.", "The remaining notes are on the crystal's structure and ground state.", "The gap in r²SCAN+rVV10 is typically 20 to 30% too narrow, by our tests."], "caution": "Some of these results are doubtful; see the notes after them.", "values": {"electron_frohlich_coupling": null, "electron_polaron_binding_meV": null, "electron_polaron_mass_m_e": null, "hole_frohlich_coupling": null, "hole_polaron_binding_meV": null, "hole_polaron_mass_m_e": null, "mean_longitudinal_polar_phonon_meV": null}, "structure": {"cell": {"a": 6.858, "b": 6.162, "c": 11.398}, "sites": [["Rb", "2a", 0, 0.1627, 0.01], ["Mg", "2a", 0, 0.1069, 0.3526], ["H", "2a", 0, 0.6564, 0.3855], ["H", "2a", 0, 0.7729, 0.5117], ["H", "4b", 0.1153, 0.4863, 0.235], ["H", "4b", 0.1776, 0.6998, 0.9221], ["H", "4b", 0.1773, 0.9076, 0.7052], ["H", "4b", 0.204, 0.2805, 0.5396], ["H", "4b", 0.2409, 0.8541, 0.2194], ["As", "2a", 0, 0.5219, 0.7174], ["O", "2a", 0, 0.4213, 0.2757], ["O", "2a", 0, 0.5493, 0.8642], ["O", "2a", 0, 0.7701, 0.6523], ["O", "2a", 0, 0.7968, 0.4249], ["O", "4b", 0.2037, 0.3916, 0.6723], ["O", "4b", 0.2092, 0.0081, 0.2355], ["O", "4b", 0.2233, 0.2087, 0.4626]], "relaxed_in": "r²SCAN+rVV10", "starting_structure": "a calculated one from the Materials Project"}, "ground_state": {"method": "r²SCAN+rVV10", "program": "dft", "energy_above_hull_meV_per_atom": 0, "magnetic_order": "none"}, "notes_on_the_results": {"notes": ["A vibration at Γ is too near zero to tell whether the crystal would distort. It lies at 31i cm⁻¹, and its kinetic energy is 70% O and 14% As.", "ε∞ is 2.33. What follows is for the undistorted crystal, and leaves out any vibration that stays imaginary with the long wave's own field. By the others, 1/ε∞ − 1/ε₀, as a mean over directions, is 0.343. The longitudinal polar modes that screen most lie between 3 and 371 meV. One mean stands for them only roughly. Of all this, only ε∞ counts as a value.", "Electrons, at Γ: the conductivity mass is 0.50, and α uses ⟨√m⟩² = 0.50. Summed over the polar modes, α is 7.65, and with a mean phonon of 26 meV the length √(ħ/2mω) is 17.1 Å. The polaron is bound by 236 meV, and its mass is 12. The polaron's binding and mass are unsure, since so strongly coupled a carrier may well trap itself and hop, which a large polaron's model doesn't describe. None of these numbers for the electrons counts as a value, since the crystal may distort.", "Holes, at a point near k = (0.38, 0.5, 0.06): the conductivity mass is 8.2, and α uses ⟨√m⟩² = 13, over 2 bands. Summed over the polar modes, α is 39.20, and with a mean phonon of 26 meV the length √(ħ/2mω) is 3.4 Å. The polaron is bound by 4240 meV, and its mass is 2000000. With the band's anisotropy, the coupling is taken to add to the polaron's mass as α = 59.21 would in a round band. The bands' mixing, which is left out, would make the polaron heavier. By direction and band, the masses run from about 2.8 to 140 or more, so one mass stands for them only roughly. The polaron's binding and mass are unsure, since so strongly coupled a carrier may well trap itself and hop, which a large polaron's model doesn't describe. None of these numbers for the holes counts as a value, since the crystal may distort."]}, "run_times": {"this_property": ["r²SCAN+rVV10 finite-difference Γ-point phonons with their ground state (50 atoms, 24 k-points): 5.6 min on 16 vCPUs (AMD EPYC).", "r²SCAN DFPT permittivity and Born charges with their ground state (50 atoms, 24 k-points, further k-points of its own for the field's response): 35 s on 16 vCPUs (Intel Xeon).", "r²SCAN+rVV10 single point with band energies, 3 runs (50 atoms, 24 k-points): from 12 s (bands at 1 k-point) to 63 s (bands at 197 k-points) on 16 vCPUs, summing to 1.7 min.", "Together these used 2.1 vCPU-hours."]}}